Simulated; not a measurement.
{"formula": "VTe4O12", "space_group": "P1", "property": "refractive index and optical absorption", "method": {"name": "r²SCAN by independent particles, moved to HSE06's gap, without excitons, local fields, phonons or spin–orbit coupling", "program": "dft", "known_error": "We have no test on magnets, and in our tests on 54 other crystals with direct gaps over 1.2 eV, it missed the refractive index measured below the gap by 3% on average."}, "notes": ["The onsets share the error of HSE06's gap. In our tests on seven magnetic oxides of Ti or V, HSE06's gap was 0.9 to 2.2 eV wider than the measured one.", "The remaining notes are on the crystal's structure and ground state.", "r²SCAN can choose the wrong magnetic order, or give one to a crystal that really has none."], "caution": "Some of these results are doubtful; see the notes after them.", "structure": {"cell": {"a": 5.029, "b": 5.789, "c": 8.09, "alpha": 77.93, "beta": 89.1, "gamma": 88.07}, "sites": [["V", "1a", 0.001, 0.0076, -0.0023], ["Te", "1a", 0.035, 0.3135, 0.6643], ["Te", "1a", 0.065, 0.4005, 0.2233], ["Te", "1a", 0.5016, 0.8499, 0.2148], ["Te", "1a", 0.4972, 0.7753, 0.6625], ["O", "1a", 0.1363, 0.2911, 0.9004], ["O", "1a", 0.1891, 0.0296, 0.2448], ["O", "1a", 0.1837, 0.6293, 0.6065], ["O", "1a", 0.3095, 0.8229, 0.0106], ["O", "1a", 0.322, 0.1381, 0.5961], ["O", "1a", 0.3636, 0.5389, 0.3091], ["O", "1a", 0.6392, 0.8539, 0.4345], ["O", "1a", 0.6993, 0.1201, 0.1062], ["O", "1a", 0.7066, 0.4679, 0.7091], ["O", "1a", 0.8156, 0.6999, 0.1389], ["O", "1a", 0.8848, 0.0052, 0.7862], ["O", "1a", 0.888, 0.3413, 0.4339]], "relaxed_in": "r²SCAN", "starting_structure": "a calculated one from the Alexandria database"}, "values": {"refractive_index_at_long_wavelengths": 2.13, "electronic_permittivity": 4.54, "refractive_index_at_589_nm": 2.22, "refractive_index_at_589_nm_by_polarisation": {"at 48° from a": 2.1, "at 39° from c": 2.2, "at 35° from b": 2.37}, "birefringence_at_long_wavelengths": 0.219, "birefringence_at_589_nm": 0.268, "abbe_number": null, "onset_of_direct_absorption_at_1_per_μm_eV": 2.63, "onset_above_band_gap_eV": 0.05, "onset_of_direct_absorption_at_10_per_μm_eV": 4.04, "direct_absorption_at_589_nm_per_μm": 0, "efficiency_of_an_ideal_solar_cell_0.5_μm_thick_by_direct_absorption_percent": 9.0}, "ground_state": {"method": "r²SCAN", "program": "dft", "energy_above_hull_meV_per_atom": 120, "magnetic_order": "antiferromagnetic", "kind_of_order_is_decided_in_this_method": false}, "notes_on_the_results": {"notes": ["Every transition is moved up by 1.62 eV, which makes the least direct gap 2.61 eV, as in HSE06. The band gap in HSE06 is 2.58 eV, and without phonons nothing is absorbed between the two.", "The transition across r²SCAN's least direct gap is weak: its Kane energy 2|p|²/m is 0.03 eV, as a mean over polarisations. No transition at that point up to 3.0 eV higher has a mean Kane energy of 1 eV.", "Some polarisation reaches 1 per μm at 2.61 eV, and at 2.98 eV all of them do, a spread of 0.38 eV. The first polarisation lies at 34° from c and the last at 26° from b, 75° apart.", "Up to 10 eV, the mean ε₂, smoothed by 0.1 eV, has peaks of 0.89 at 3.2 eV, 2.3 at 4.3 eV and 4.9 at 8.4 eV.", "The mean index rises by 0.1100 from 656 to 486 nm, for an Abbe number of 11.1, which doesn't count, since the crystal absorbs at or near those wavelengths.", "Sunlight (AM1.5G) offers 5.2 mA/cm² above the band gap of 2.58 eV, of which a film 500 nm thick on a mirror, with no reflection at its front, absorbs 4.3. With only the radiative loss of a perfect absorber with that gap, a film's efficiency would be 9.0%. That is as uncertain as the absorption near the edge.", "The shift exceeds the gap that it corrects, so the strength of the absorption near the edge is uncertain. Where that absorption is strong, the index is uncertain too, even at long wavelengths. In a magnet one shift for all transitions is crude, and those within an ion's own shell, which colour many such crystals, are missing. If p, d or f levels of Te form a band edge, spin–orbit coupling mixes them, which can brighten a weak or forbidden transition, though not one that parity forbids, and can shrink the spread between polarisations.", "The remaining notes are on the crystal's structure and ground state.", "The magnetic order is undecided, since the lowest states are too close to rank with confidence.", "The gap depends on the order: in r²SCAN and on the same k-points, another state, with a net moment of 1.0 μB per formula unit, has a gap that is 0.12 eV narrower.", "Without a U, the gap in r²SCAN of a compound with moments on an open d shell can be several times too narrow."]}, "run_times": {"this_property": ["HSE06 single point with band energies (34 atoms, 16 k-points, bands at 5 k-points, spin-polarised): 1.9 min on 16 vCPUs (AMD EPYC).", "r²SCAN single point with independent-particle optics (34 atoms, 96 k-points, 48-point k-mesh for the optics, 259 bands, k·p interpolation between the k-points, spin-polarised): 3.8 min on 16 vCPUs (AMD EPYC).", "r²SCAN single point with independent-particle optics (34 atoms, 96 k-points, 1 k-point for the optics, 54 empty bands, spin-polarised): 2.1 min on 16 vCPUs (AMD EPYC).", "Together these used 2.1 vCPU-hours."]}}